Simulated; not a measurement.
{"formula": "Sr2Zr7O16", "space_group": "R-3", "property": "point defect", "of": {"defect": "interstitial Zr"}, "method": {"name": "HSE06 supercell at one k-point, with the atoms held where r²SCAN left them after a search in PBEsol, and corrected for its size", "program": "VASP 6.6.1, with our DFT code for the band gap and the permittivities, and pydefect 0.10.1 for the correction"}, "notes": ["Charges from +4 to −4 were calculated, in a supercell of 75 atoms whose images lie 9.7 Å apart. There, at one mean-value k-point, away from Γ, VASP relaxed 20 defect structures with PBEsol, and then, with r²SCAN, the best at each charge that the defect held. A relaxation stops, often at its first step in the second functional, once it is predicted to gain under 4 meV more in the first or 8 meV in the second, and that gain is counted. One that runs out of steps may have up to 50 meV left. The size correction (after Kumagai and Oba) uses a static permittivity of 20 to 22 by axis.", "Each charge's spin was chosen at a k-point that splits degenerate levels, and in PBEsol unless another came close there, so a higher one may be the true one. Only its likeliest places were calculated, so a lower one may have been missed. Only the nearest neighbours are listed, so longer bonds may be left out.", "The remaining notes are on the crystal's structure and ground state.", "The gap in r²SCAN is typically 20 to 30% too narrow, by our tests."], "caution": "Some of these results are doubtful; see the notes after them.", "structure": {"cell": {"a": 6.417, "c": 26.833}, "sites": [["Sr", "6c", 0, 0, 0.3335], ["Zr", "3a", 0, 0, 0], ["Zr", "18f", 0.0015, 0.3715, 0.885], ["O", "6c", 0, 0, 0.2367], ["O", "6c", 0, 0, 0.4283], ["O", "18f", 0.0057, 0.2802, 0.9577], ["O", "18f", 0.0135, 0.2898, 0.1367]], "relaxed_in": "r²SCAN", "starting_structure": "a calculated one from the Materials Project"}, "values": {"host_band_gap_eV": 5.67, "stable_charges": null, "transition_levels": [{"charges": "+4/+3", "above_valence_band_eV": 3.6, "below_conduction_band_eV": 2.07}, {"charges": "+3/+2", "above_valence_band_eV": 3.67, "below_conduction_band_eV": 2.0}, {"charges": "+2/+1", "above_valence_band_eV": 4.3, "below_conduction_band_eV": 1.37}, {"charges": "+1/-1", "above_valence_band_eV": null, "below_conduction_band_eV": null}, {"charges": "-1/-2", "above_valence_band_eV": null, "below_conduction_band_eV": null}, {"charges": "-2/-3", "above_valence_band_eV": null, "below_conduction_band_eV": null}, {"charges": "-3/-4", "above_valence_band_eV": null, "below_conduction_band_eV": null}]}, "ground_state": {"method": "r²SCAN", "program": "our DFT code", "energy_above_hull_meV_per_atom": 0, "magnetic_order": "none"}, "notes_on_the_results": {"notes": ["VASP then ran HSE06 on nine of the defect's structures and on the perfect cell, with the atoms held. Those are the states that were stable in r²SCAN or might become so, with any other spin that lay lowest in PBEsol but that neither of the two could hold, and the hybrid hasn't tested any other charge. The valence-band top is the perfect cell's highest level, moved by r²SCAN's step from its k-point to the true top, and the gap of 5.7 eV is HSE06's by our DFT code.", "The study in r²SCAN has these doubts. The energy at a charge of −4 turns on whether one of its orbitals shifts with a band edge from r²SCAN to HSE06, so neither that nor its levels are settled. At a charge of −1, but for the move of the conduction-band bottom to HSE06's, electrons are bound hardly more deeply than in the perfect crystal, if at all, and may lie on the host. So that charge isn't counted. Whether a charge more negative than +1 is stable isn't known, since that turns on an energy that this method can't give. The hybrid ran only on its structures, so a level beside a charge of −1 isn't settled here either.", "At a charge of 0 it was run only without spin, between two states that have spin. So a lower state there may have been missed, and the level that skips it isn't settled.", "As the Fermi level rises through the gap, the defect's charge seems to go from +4 to +3, then +2, then +1, then −1, then −2, then −3, then −4. (+4/+3) lies 3.60 eV above the valence-band top and 2.07 eV below the conduction-band bottom. (+3/+2) lies 3.67 eV above the valence-band top and 2.00 eV below the conduction-band bottom. (+2/+1) lies 4.30 eV above the valence-band top and 1.37 eV below the conduction-band bottom. (+1/−1) isn't settled, and came out 4.55 eV above the valence-band top and 1.12 eV below the conduction-band bottom. It takes more than one electron at once, but there the charge 0 lies 0.06 eV higher, so near that a negative U isn't shown. (−1/−2) isn't settled, and came out 4.71 eV above the valence-band top and 0.96 eV below the conduction-band bottom. (−2/−3) isn't settled, and came out 5.26 eV above the valence-band top and 0.41 eV below the conduction-band bottom. (−3/−4) isn't settled, and came out 5.57 eV above the valence-band top and 0.10 eV below the conduction-band bottom.", "Counting from the valence-band top, the study from r²SCAN's energies, in the same gap, has (+4/+3) at 3.59 eV; (+3/+2) at 3.64 eV; (+2/+1) at 4.17 eV; (+1/−1) at 4.47 eV; (−1/−2) at 4.62 eV; (−2/−3) at 5.13 eV; (−3/−4) at 5.40 eV. Not all of that study's levels are settled.", "At a charge of +4, it has 6 O at 2.01 to 2.14 Å. At a charge of +3, with one unpaired electron and 84% of the atoms' spin on two Zr, it has 7 O at 2.07 to 2.31 Å. At a charge of +2, it has 7 O at 2.11 to 2.37 Å. At a charge of +1, with one unpaired electron and 48% of the atoms' spin on one Zr, it has 7 O at 2.15 to 2.47 Å. At a charge of −1, with one unpaired electron and 69% of the atoms' spin on two Zr, it has 7 O at 2.14 to 2.47 Å.", "Where Zr has a partly filled d or f shell, its levels are less sure, since its structures and spins come from semilocal functionals, and a hybrid too can misplace such a shell. That near the conduction-band bottom, and at so high a charge, (−3/−4) may not lie in the gap at all, given the error of the correction for the cell's size.", "The charge +3 is stable by only 0.03 eV, which is within this method's error, so it may not be stable at all. HSE06 often makes so wide a gap too narrow, by a few tenths of an eV or, in the widest, by over 2 eV, so levels may lie further from one edge or both than is given, and one just inside the true gap may be missed."], "on_the_method": {"known_error": "This sort of defect wasn't checked systematically, but donors' levels deeper than 0.1 eV were 0.3 eV from measured ones on average, and anion vacancies' 0.5 eV."}}, "run_times": {"this_property": ["Our DFT code, r²SCAN single point (25 atoms, 32 k-points): 5 s on 4 vCPUs (AMD EPYC 9R45).", "Our DFT code, HSE06 single point with band energies (25 atoms, 25 k-points, bands at 3 k-points): 96 s on 16 vCPUs (AMD EPYC).", "Our DFT code, r²SCAN single point with band energies (25 atoms, 81 k-points, bands at 4 k-points): 15 s on 4 vCPUs (Intel Xeon 6975P-C).", "Our DFT code, r²SCAN DFPT Γ-point phonons, permittivity and Born charges with their ground state (25 atoms, 32 k-points, further k-points of its own for the field's response): 51 s on 16 vCPUs (AMD EPYC).", "pydefect, finite-size charge corrections, 33 runs: 2 to 4 s each on 4 vCPUs, summing to 72 s.", "Its runs, timed or not, include those on the perfect crystal, and the semilocal search for the defect's structures."]}}